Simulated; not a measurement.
{"step": "CHCCCH2CHC* + O* → CHCCCHCHC* + OH*", "face": "Rh(211)", "about": "Part of a network of reactions for the thermal atomic layer deposition of Rh on itself. The slab was cut from the crystal at rev-vdW-DF2's lattice (a = 3.811 Å), and is 8.4 Å thick, with its lowest 50% of atoms held. It has (111) terraces three atoms wide, between (100) steps. In rev-vdW-DF2's tests of this slab with Cl, CO and an adatom, a finer k-mesh than the energies' moved an energy of adsorption by up to 0.02 eV (1.3%), a wider cell (where the site was the same) by 0.006 eV (0.4%), and more held layers by 0.03 eV (1.7%), where the percentages are of those energies' mean size. The clean slab has no moment in rev-vdW-DF2, but r²SCAN+rVV10 has a magnetic state that is 2 meV an atom lower, which isn't used.", "method": "Plane-wave PAW DFT in our DFT code. rev-vdW-DF2 made the structures and vibrations, from starts that learned potentials proposed, and r²SCAN+rVV10, optB88-vdW and RPBE are single points on those structures. optB88-vdW is close kin to rev-vdW-DF2, so their agreement shows little, and RPBE has no dispersion, so it binds large fragments too weakly. A star marks what is adsorbed. Each fragment is alone in its cell on a clean face, where a film that grows is crowded and rough. Energies are electronic, with no zero-point energy unless they say so. The slab is Rh72, with its lowest 36 atoms held, in a cell of 1.07 nm² by 25 Å, with a dipole correction. Its k-mesh is 2×2 shifted for structures and 3×3 for energies, which are extrapolated from a Gaussian smearing of 0.2 eV. Each energy had a search for lower electronic states. rev-vdW-DF2's also tested for a magnet, and the other methods have spin only where it found one. Wavenumbers are with the slab held still, so by the reduced mass the stretch of a bond to one of its atoms is too low, by up to about half where that atom is much the lighter. Reactants and products are each at their lowest found, and apart, from runs that aren't among those timed here. Atoms count as bonded within 1.22 times the sum of their covalent radii plus 0.1 Å, and hollows of different stacking aren't told apart.", "search": "The learned potential PET-MAD began 18 scans and 40 guesses with the bonds half made, and refined the lowest, which it also tried at 24 other places. Another learned potential climbed from 32 copies of the lowest tops. DFT tried 3 of the lowest paths, and a lower one may exist. Moves between sites and conformers are taken to be faster than the step. One calculator jumped between all these structures, which is the likely cause of any warning on its trajectory's energy.", "known_errors": ["Against 15 barriers of small molecules on Ru, Rh, Ir and NiAl, derived from measurements (three are those of functionals that match molecular beams, one of them RPBE), the mean absolute error was 0.41 eV (46% of the mean size) in rev-vdW-DF2, 0.50 (55%) in r²SCAN+rVV10, 0.35 (39%) in optB88-vdW and 0.16 (18%) in RPBE. On average rev-vdW-DF2 put the 7 from the gas 0.56 eV (77%) too low, the 5 splittings on the surface 0.29 eV (31%) too low and the 3 recombinations 0.28 eV (22%) too high. In rev-vdW-DF2, 29 differences between them of over 0.2 eV (0.87 on average) were 58% off, and 86% had the right sign. So rev-vdW-DF2 missed our pass mark (0.2 eV and 25%, with differences under 50% off and 85% right in sign). RPBE met it. Trends between faces are barely tested. No measured case had a halogen, a precursor or a large ligand, or was on Mo or a silicide.", "A random 162 steps were searched again on PET-MAD alone, about three times as hard and from another seed. In rev-vdW-DF2 its top was over 0.1 eV lower (about 14% of a typical barrier) in 24, and that much higher in 11. Only 10 of the lower ones were converged saddles that lead to the products, and those were at most 0.5 eV lower.", "As a test of the program alone, VASP made r²SCAN+rVV10 single points on the same structures for 1099 steps of smaller fragments without spin. Its barriers differed from our DFT code's by a mean 0.004 eV (0.6% of their mean size), and by at most 0.03."], "outcome": "The top is a saddle that was converged on DFT's forces, with a negative curvature along its mode. DFT relaxations from its two sides gave the structures before and after it. Those could stop at 0.05 eV/Å, so either may be a shelf and no true minimum.", "top_above_the_reactants_eV": {"rev-vdW-DF2": 1.17, "r²SCAN+rVV10": 1.26, "optB88-vdW": 1.19, "RPBE": 1.28, "range": "0.11 eV, 9% of their mean size (0.09 eV without RPBE)"}, "reaction_energy_eV": {"rev-vdW-DF2": -0.21, "r²SCAN+rVV10": -0.31, "optB88-vdW": -0.19, "RPBE": -0.12, "range": "0.19 eV, 92% of their mean size (0.12 eV without RPBE)", "signs": "agree"}, "rates": {"about": "By transition-state theory, at kT/h over the highest in free energy of the top and the two sides, with no tunnelling, diffusion or count of equivalent paths. Where two fragments meet, a constant is per site, and is to be multiplied by both coverages. The adsorbate's atoms vibrate harmonically on a rigid slab, with imaginary modes and those under 50 cm⁻¹ raised to that, which understates the entropy of what is loosely bound.", "°C": [200, 300, 400], "forward": {"rev-vdW-DF2_zero_point_change_to_the_top_eV": -0.14, "rev-vdW-DF2_prefactor_over_the_top_at_300_°C_per_s": "6.0e+12", "log10_rate_constant_per_s": {"rev-vdW-DF2": [1.7, 3.7, 5.1], "r²SCAN+rVV10": [0.8, 2.9, 4.4], "optB88-vdW": [1.5, 3.5, 5.0], "RPBE": [0.6, 2.7, 4.3], "range": [1.1, 1.0, 0.8], "range_without_RPBE": [0.9, 0.8, 0.7]}}, "backward": {"rev-vdW-DF2_zero_point_change_to_the_top_eV": -0.12, "rev-vdW-DF2_prefactor_over_the_top_at_300_°C_per_s": "2.0e+12", "log10_rate_constant_per_s": {"rev-vdW-DF2": [-1.1, 1.2, 2.9], "r²SCAN+rVV10": [-3.2, -0.5, 1.4], "optB88-vdW": [-1.0, 1.3, 2.9], "RPBE": [-1.3, 1.1, 2.8], "range": [2.2, 1.8, 1.5], "range_without_RPBE": [2.2, 1.8, 1.5]}}}, "in_rev-vdW-DF2": {"apart": {"CHCCCH2CHC*": "C to 3 Rh; C to 1 Rh; C to 2 Rh (×3)", "O*": "O to 2 Rh", "CHCCCHCHC*": "C to 3 Rh (×2); C to 1 Rh; C to 2 Rh (×2)", "OH*": "O to 2 Rh"}, "along_the_path": {"before": {"eV_against_the_top_on_the_structures_mesh": -0.84, "parting_C4–H5_Å": 1.11, "forming_H5–O11_Å": 3.08, "bonded": "C to 3 Rh; C to 1 Rh; C to 2 Rh (×3); O to 2 Rh"}, "top": {"eV_against_the_top_on_the_structures_mesh": 0.0, "parting_C4–H5_Å": 1.31, "forming_H5–O11_Å": 1.38, "bonded": "C to 3 Rh; C to 2 Rh (×3); O to 2 Rh"}, "after": {"eV_against_the_top_on_the_structures_mesh": -1.1, "parting_C4–H5_Å": 2.65, "forming_H5–O11_Å": 0.98, "bonded": "C to 3 Rh (×2); C to 2 Rh (×2); O to 2 Rh"}}, "at_the_top": {"bonds_to_the_slab_Å": {"C1–Rh(s)": [1.92, 2.0, 2.13], "C7–Rh(s)": [2.09, 2.14], "C8–Rh(s)": [2.02, 2.36], "C9–Rh(s)": [2.05, 2.08], "O11–Rh(s)": [1.91, 2.03]}, "own_bonds_Å": {"C1–C2": 1.4, "C2–C4": 1.44, "C4–H5": 1.31, "C4–C7": 1.49, "C7–C8": 1.4, "C8–C9": 1.42}, "bader_charge_e": -1.32, "bader_charges_e": {"C1": -0.34, "C2": 0.0, "C4": -0.08, "C7": -0.18, "C8": -0.19, "C9": -0.22, "O11": -0.81}, "work_function_eV": {"clean": 5.15, "with_it": 4.68}, "d_band_centre_of_the_bonded_atoms_when_clean_eV": -1.7, "largest_move_of_a_slab_atom_Å": 0.23, "wavenumbers_cm-1": "1288i 154 216 233 260 310 331 359 365 376 419 463 508 514 631 659 698 703 770 891 931 1029 1041 1064 1156 1182 1279 1345 1385 1421 2923 3010 3064", "structure_Å": "C1 0.00 0.00 1.04; C2 -0.65 0.12 2.27; H3 -0.12 0.39 3.18; C4 -2.09 0.10 2.19; H5 -2.18 1.39 2.06; H6 -2.67 -0.17 3.08; C7 -2.54 -0.43 0.88; C8 -3.73 -1.05 0.47; C9 -4.91 -1.59 1.05; H10 -5.03 -1.57 2.15; O11 -1.76 2.60 1.54; Rh(s) -0.95 -0.83 -0.51; Rh(s) -0.48 1.87 0.14; Rh(s) 1.67 0.01 0.09; Rh(s) -3.02 0.89 -0.67; Rh(s) -3.34 -1.68 -1.40; Rh(s) -4.72 -3.42 0.07; Rh(s) -6.72 -1.64 0.08; Rh(s) -2.68 3.45 0.10"}}, "run_times": ["a search for a fragment's poses with the learned potential PET-MAD (82 atoms): 711 s on 16 vCPUs (AMD EPYC).", "a search for a step's saddles with the learned potential PET-MAD (83 atoms): 686 s on 16 vCPUs (Intel Xeon).", "rev-vdW-DF2 search for a saddle and its ends in our DFT code, with the learned potential PET-MAD choosing the steps, 2 runs (83 atoms): 497 to 741 s each on 16 vCPUs (AMD EPYC).", "rev-vdW-DF2 relaxation of a slab in our DFT code (72 atoms): 34 s on 16 vCPUs (AMD EPYC).", "rev-vdW-DF2 single point on a slab in our DFT code, with a search for lower electronic states, 3 runs (72 to 83 atoms): 25 to 363 s each on 16 vCPUs (AMD EPYC).", "r²SCAN+rVV10 single point on a slab in our DFT code, with a search for lower electronic states, 2 runs (72 to 83 atoms): 122 to 172 s each on 16 vCPUs (AMD EPYC).", "optB88-vdW single point on a slab in our DFT code, with a search for lower electronic states, 2 runs (72 to 83 atoms): 38 to 117 s each on 16 vCPUs (AMD EPYC, Intel Xeon).", "RPBE single point on a slab in our DFT code, with a search for lower electronic states, 2 runs (72 to 83 atoms): 29 to 47 s each on 16 vCPUs (AMD EPYC).", "searches for saddles and their ends with a learned potential, and not DFT (83 atoms): 18 s on one shared H100.", "rev-vdW-DF2 force constants of an adsorbate by finite differences in our DFT code, 2 runs (83 atoms): 526 to 926 s each on 16 vCPUs (AMD EPYC, Intel Xeon)."]}